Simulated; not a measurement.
{"formula": "AgMgGaSe3", "space_group": "Cm", "property": "point defect", "of": {"defect": "Ag vacancy"}, "method": {"name": "HSE06 supercell at one k-point, with the atoms held where r²SCAN+rVV10 left them after a search in PBEsol, and corrected for its size", "program": "VASP 6.6.1, with our DFT code for the band gap and the permittivities, and pydefect 0.10.1 for the correction", "known_error": "This sort of defect wasn't checked systematically, but donors' levels deeper than 0.1 eV were 0.3 eV from measured ones on average, and anion vacancies' 0.5 eV; it binds localised holes less deeply than our study in r²SCAN, by up to 2 eV in the widest gaps."}, "notes": ["Charges from +1 to −1 were calculated, in a supercell of 48 atoms whose images lie 10.1 Å apart. There, at one mean-value k-point, away from Γ, VASP relaxed seven defect structures with PBEsol, and then, with r²SCAN+rVV10, the best at each charge that the defect held. A relaxation stops, often at its first step in the second functional, once it is predicted to gain under 4 meV more in the first or 8 meV in the second, and that gain is counted. One that runs out of steps may have up to 50 meV left. The size correction (after Kumagai and Oba) uses a static permittivity of 8.3 to 9.9 by axis.", "A shallow level's depth isn't the hybrid's own, since the model takes its mass and permittivity from the study in r²SCAN.", "The remaining notes are on the crystal's structure and ground state.", "r²SCAN+rVV10 puts Cu's and Ag's filled d levels too high, so such a compound's gap is typically 0.6 to 1.1 eV too narrow, and can close."], "values": {"host_band_gap_eV": 1.3, "stable_charges": [0, -1], "further_charges_may_be_stable": true, "transition_levels": [{"charges": "0/-1", "above_valence_band_eV": 0.15, "below_conduction_band_eV": 1.15, "kind": "shallow acceptor"}]}, "structure": {"cell": {"a": 13.7, "b": 4.051, "c": 6.013, "beta": 115.65}, "sites": [["Ag", "2a", 0, 0, 0], ["Mg", "2a", 0.3271, 0, 0.3167], ["Ga", "2a", 0.6588, 0, 0.6695], ["Se", "2a", 0.1665, 0, 0.4377], ["Se", "2a", 0.4977, 0, 0.7179], ["Se", "2a", 0.8182, 0, 0.0538]], "relaxed_in": "r²SCAN+rVV10", "starting_structure": "a calculated one, made by putting other elements into a structure from the Materials Project or the Crystallography Open Database and relaxing it with the learned potential PET-OMat"}, "ground_state": {"method": "r²SCAN+rVV10", "program": "our DFT code", "energy_above_hull_meV_per_atom": 37, "magnetic_order": "none"}, "notes_on_the_results": {"notes": ["VASP then ran HSE06 on two of the defect's structures and on the perfect cell, with the atoms held. Those are the states that were stable in r²SCAN or might become so, and the hybrid hasn't tested any other charge. The valence-band top is the perfect cell's highest level, moved by r²SCAN's step from its k-point to the true top, and the gap of 1.3 eV is HSE06's by our DFT code.", "As the Fermi level rises through the gap, the defect's charge goes from 0 to −1. (0/−1) is shallow: no deeper state of its hole was found, and a hydrogen-like model with a calculated band mass of 0.85 free-electron masses binds it by roughly 0.15 eV. No positive state was found to be stable in the gap (but no starting structure put a second hole into the first one's distortion).", "Counting from the valence-band top, the study from r²SCAN+rVV10's energies, in the same gap, has (0/−1) at 0.22 eV. That study's energy at a charge of 0 isn't plain r²SCAN's, whose self-interaction tends to spread a carrier. The trapped hole's energy is taken from its orbital, as calculated in the same structure without that carrier.", "At a charge of −1, its 4 nearest Se (at first 2.64 Å away) move about 0.2 Å inwards."]}, "run_times": {"this_property": ["Our DFT code, r²SCAN single point, 2 runs (6 atoms): 11 s (64 k-points) and 38 s (243 k-points) on 4 vCPUs (Intel Xeon).", "Our DFT code, r²SCAN single point with band energies, 3 runs (6 atoms): from 9 s (135 k-points, bands at 4 k-points) to 66 s (144 k-points, bands at 283 k-points) on 4 vCPUs, summing to 85 s.", "Our DFT code, HSE06 single point with band energies (6 atoms, 135 k-points, bands at 2 k-points): 62 s on 16 vCPUs (AMD EPYC).", "Our DFT code, r²SCAN DFPT Γ-point phonons, permittivity and Born charges with their ground state (6 atoms, 144 k-points, further k-points of its own for the field's response): 1.7 min on 4 vCPUs (AMD EPYC 9R45).", "pydefect, finite-size charge corrections, 13 runs: 2 to 3 s each on 4 vCPUs, summing to 33 s.", "Its runs, timed or not, include those on the perfect crystal, and the semilocal search for the defect's structures."]}}